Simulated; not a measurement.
{"formula": "SrYCuTe3", "space_group": "Cmcm", "property": "band gap under pressure", "method": {"name": "r²SCAN+rVV10, from cells of slightly less and more volume with the shape and atoms relaxed, at 0 K", "program": "dft", "known_error": "In our tests of r²SCAN on nine mostly stiff crystals without moments, the gap's dE/d ln V was on average 1.0 eV from the measured one and its dE/dP 7 meV per GPa, though a soft crystal's error per GPa can be many times that."}, "notes": ["The slopes leave out spin–orbit coupling, which can change them.", "The remaining notes are on the crystal's structure and ground state.", "r²SCAN+rVV10 puts Cu's and Ag's filled d levels too high, so such a compound's gap is typically 0.6 to 1.1 eV too narrow, and can close.", "With spin–orbit coupling a gap in r²SCAN+rVV10 is usually too narrow, so it needn't be nearer the real one than the gap without."], "caution": "Some of these results are doubtful; see the notes after them.", "values": {"gap_slope_with_pressure_meV_per_GPa": -40.9, "gap_slope_with_log_volume_eV": 1.77, "least_direct_gap_slope_with_log_volume_eV": 0.81, "hydrostatic_bulk_modulus_GPa": 43.3}, "structure": {"cell": {"a": 4.326, "b": 14.418, "c": 11.304}, "sites": [["Sr", "4c", 0, 0.2458, 0.25], ["Y", "4a", 0, 0, 0], ["Cu", "4c", 0, 0.5297, 0.25], ["Te", "4c", 0, 0.9214, 0.25], ["Te", "8f", 0, 0.3587, 0.5659]], "relaxed_in": "r²SCAN+rVV10", "starting_structure": "a calculated one, made by putting other elements into a structure from the Materials Project or the Crystallography Open Database and relaxing it with the learned potential PET-OMat"}, "ground_state": {"method": "r²SCAN+rVV10", "program": "dft", "energy_above_hull_meV_per_atom": 0, "band_gap_eV": 0.85, "band_gap_with_spin_orbit_eV": 0.63, "magnetic_order": "none"}, "notes_on_the_results": {"notes": ["With 2% less and more volume (steps of 0.02 in ln V), and the shape and atoms relaxed, the pressure changes by +0.91 and −0.83 GPa, which is a bulk modulus of 43.3 GPa. Each 1% of volume changes a by 0.27%, b by 0.39% and c by 0.34%.", "The r²SCAN+rVV10 gap changes by −39 meV when squeezed and by +32 meV when stretched, so dE/d ln V is 1.77 eV and dE/dP is −40.9 meV per GPa.", "The least direct gap changes by −18 meV when squeezed and by +15 meV when stretched, so its dE/d ln V is 0.81 eV and its dE/dP is −18.8 meV per GPa.", "A slope of under 1 eV in the volume is within the method's error, so even its sign is unsure."]}, "run_times": {"this_property": ["r²SCAN+rVV10 relaxation in a fixed cell, 6 runs (12 atoms, 120 k-points): from 11 s (1 step) to 24 s (4 steps) on 16 vCPUs (AMD EPYC), summing to 1.7 min.", "r²SCAN+rVV10 single point with band energies, 3 runs (12 atoms, 80 k-points, bands at 54 k-points): 7 to 13 s each on 16 vCPUs (AMD EPYC), summing to 33 s.", "Together these used 37 vCPU-minutes."]}}